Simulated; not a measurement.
{"formula": "ZrSe2", "space_group": "P-3m1", "property": "orbital make-up of the electronic states", "method": {"name": "r²SCAN+rVV10, with Löwdin's projections of the states", "program": "our DFT code", "known_error": "In our tests on 61 crystals, our DFT code and VASP agreed within 0.05 eV on a centre and 1 point on a share nine times in ten, but another choice of orbitals often changes a share by 10 to 60% of itself, and typically moves a centre by 0.1 eV, or by 0.3 for an early metal's d and 0.7 for a metal's p."}, "notes": ["Our DFT code projects the states on free atoms' orbitals, made orthogonal by Löwdin's method, and our own script averages over energy, so counts and shares are approximate.", "A shell's centre is the mean energy of the middle 80% of its filled states, over all its element's atoms, and its marks are the means around their 10% and 90% points. Its count includes its share of the bonds, so a formally empty shell has one too.", "Energies are from the valence-band top, and states are counted down to −17 eV. A shell may have gaps between its marks, so its centre is a mean and needn't be a level. Weight in a distant band can pull a mark far out, and the centre too.", "The shares of the highest filled and the lowest empty state are means over any states that are degenerate with them. Those within 0.3 eV can differ, since a flatter band nearby can outweigh that state.", "The rest of the states lies in shells that aren't named, such as most elements' outer s, or in no orbital, as between the atoms. Most metals' empty p shells aren't projected on, so their neighbours' counts and shares take in part of that weight.", "These states are calculated without spin–orbit coupling, which would split Se 4p."], "caution": "The crystal's structure or ground state is in some doubt; see the notes after the results.", "values": {"filled_shells": {"Zr 4d": {"electrons_per_atom": 2.7, "centre_eV": null, "lower_mark_eV": null, "upper_mark_eV": -1.6}, "Se 4p": {"electrons_per_atom": 4.5, "centre_eV": -2.53, "lower_mark_eV": -4.1, "upper_mark_eV": -1.0}}, "shares_within_0.3_eV_of_the_valence_band_top_percent": {"Se 4p": 94, "Zr 4d": 4, "the rest": 2}, "shares_within_0.3_eV_of_the_conduction_band_bottom_percent": {"Zr 4d": 77, "Se 4p": 18, "the rest": 6}, "shares_of_the_highest_filled_state_percent": {"Se 4p": 97, "the rest": 3}, "shares_of_the_lowest_empty_state_percent": {"Zr 4d": 81, "Se 4p": 15, "the rest": 4}}, "structure": {"cell": {"a": 3.788, "c": 6.183}, "sites": [["Zr", "1a", 0, 0, 0], ["Se", "2d", "1/3", "2/3", 0.2537]], "relaxed_in": "r²SCAN+rVV10", "starting_structure": "a calculated one from the Materials Project"}, "ground_state": {"method": "r²SCAN+rVV10", "program": "our DFT code", "energy_above_hull_meV_per_atom": 0, "magnetic_order": "none"}, "notes_on_the_results": {"notes": ["Part of Zr 4d lies far down, among the s bands, which pull its lower mark down to −9.1 eV, and can pull its centre too, which comes out at −3.15 eV, so neither is given as a value.", "The remaining notes are on the crystal's structure and ground state.", "At its size, the gap in r²SCAN+rVV10 is typically 20 to 40% too narrow, by our tests, and can be under half the real one."]}, "run_times": {"this_property": ["Our DFT code, r²SCAN+rVV10 single point with density of states (3 atoms, 405 k-points, 2,601-point k-mesh for the density of states): 8 s on 4 vCPUs (AMD EPYC)."]}}